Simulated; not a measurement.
{"formula": "CeAsO4", "space_group": "P2_1/c", "property": "band gap and magnetic moments under pressure", "method": {"name": "r²SCAN+U (U = 1 eV on Ce), from cells of slightly less and more volume with the shape and atoms relaxed, at 0 K", "program": "dft", "known_error": "In our tests of r²SCAN on nine mostly stiff crystals without moments, the gap's dE/d ln V was on average 1.0 eV from the measured one and its dE/dP 7 meV per GPa, though a soft crystal's error per GPa can be many times that, and those tests say nothing of a magnet's slopes."}, "notes": ["The remaining notes are on the crystal's structure and ground state.", "A real form can lie above another if it is made at high pressure or temperature. DFT can also misrank two forms, as r²SCAN puts rutile above anatase, and hcp Co above bcc.", "In our tests on UO₂, CeO₂ and CeF₃, the gap in r²SCAN+U was about 1 to 3 eV too narrow (against the measured gaps in Chen and Kaltsoyannis, J. Phys. Chem. C 126, 11426, 2022; Lukens et al., Chemical Science, 2023; and Itoh et al., Journal of Luminescence, 2009).", "r²SCAN+U can choose the wrong magnetic order, or give one to a crystal that really has none."], "caution": "Some of these results are doubtful; see the notes after them.", "structure": {"cell": {"a": 6.739, "b": 7.185, "c": 8.397, "beta": 126.37}, "sites": [["Ce", "4e", 0.1829, 0.153, 0.2817], ["As", "4e", 0.3115, 0.6632, 0.1971], ["O", "4e", 0.1093, 0.6575, 0.6104], ["O", "4e", 0.1785, 0.0027, 0.7471], ["O", "4e", 0.3443, 0.6085, 0.0178], ["O", "4e", 0.3941, 0.2141, 0.1174]], "relaxed_in": "r²SCAN+U (U = 1 eV on Ce)", "starting_structure": "a measured one from the Crystallography Open Database"}, "values": {"gap_slope_with_pressure_meV_per_GPa": -4.3, "gap_slope_with_log_volume_eV": 0.46, "least_direct_gap_slope_with_log_volume_eV": 0.37, "log_moment_slope_with_log_volume": 0.04, "hydrostatic_bulk_modulus_GPa": 107}, "ground_state": {"method": "r²SCAN+U", "program": "dft", "energy_above_hull_meV_per_atom": 6, "band_gap_eV": 1.91, "magnetic_order": "ferromagnetic", "kind_of_order_is_decided_in_this_method": false}, "notes_on_the_results": {"notes": ["With 2% less and more volume (steps of 0.02 in ln V), and the shape and atoms relaxed, in the same magnetic order, the pressure changes by +2.25 and −2.03 GPa, which is a bulk modulus of 107 GPa. Each 1% of volume changes a by 0.30%, b by 0.34% and c by 0.26%, and the angles too.", "The r²SCAN+U gap changes by −9 meV when squeezed and by +9 meV when stretched, so dE/d ln V is 0.46 eV and dE/dP is −4.3 meV per GPa.", "The least direct gap changes by −7 meV when squeezed and by +7 meV when stretched, so its dE/d ln V is 0.37 eV and its dE/dP is −3.4 meV per GPa.", "The integral of the spin density's size, which is 0.18 μB per atom, changes by −0.07% when squeezed and by +0.07% when stretched, so d ln m/d ln V is 0.04. The net moment doesn't change.", "A slope of under 1 eV in the volume is within the method's error, so even its sign is unsure.", "The remaining notes are on the crystal's structure and ground state.", "The crystal lies 6 meV per atom above another structure of this formula, one from the Materials Project in space group P2_1/c, which starts out like this one and relaxes to a lower minimum.", "The magnetic order is undecided, since the lowest states are too close to rank with confidence.", "The gap depends on the order: in r²SCAN+U and on the same k-points, another state, with opposed spins and no net moment, has a gap that is 0.05 eV wider.", "The lower structure of this formula is probably the crystal itself, calculated on other k-points, so the energy above the hull may be only their error."]}, "run_times": {"this_property": ["r²SCAN+U relaxation in a fixed cell, 7 runs (24 atoms, 126 k-points, spin-polarised): from 4.5 min (3 steps) to 10 min (6 steps) on 16 vCPUs (AMD EPYC), summing to 53 min.", "r²SCAN+U single point with band energies, 3 runs (24 atoms, 126 k-points, bands at 59 k-points, spin-polarised): 1.8 to 3.1 min each on 16 vCPUs (AMD EPYC), summing to 6.6 min.", "Together these used 16 vCPU-hours."]}}